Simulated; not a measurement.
{"formula": "V5Sb(PO4)6", "space_group": "P1", "property": "band gap", "method": {"name": "HSE06, without phonons or spin–orbit coupling, but for the values that name the coupling", "program": "dft", "known_error": "In our tests on seven magnetic oxides of Ti or V, HSE06's gap was 0.9 to 2.2 eV wider than the measured one."}, "notes": ["HSE06 can hold up moments and open a false gap in a compound that is really a metal, as many with one d electron or a mixed valence are.", "That is with the moments along c, and is only an estimate, since a magnet's band edges may be other states in the two methods.", "Coordinates of k are in the reciprocal axes of the conventional cell.", "The remaining notes are on the crystal's structure and ground state.", "r²SCAN+U can choose the wrong magnetic order, or give one to a crystal that really has none.", "With a U, an order of the d orbitals can distort a crystal far more than it really does."], "caution": "The crystal's structure or ground state is in some doubt; see the notes after the results.", "structure": {"cell": {"a": 8.236, "b": 8.332, "c": 8.354, "alpha": 62.74, "beta": 63.36, "gamma": 63.35}, "sites": [["V", "1a", 0, 0, 0], ["V", "1a", 0.1472, 0.1418, 0.1427], ["V", "1a", 0.3536, 0.3555, 0.3591], ["V", "1a", 0.5052, 0.5048, 0.5008], ["V", "1a", 0.6532, 0.6502, 0.6493], ["Sb", "1a", 0.8454, 0.8423, 0.8432], ["P", "1a", 0.0745, 0.4448, 0.7541], ["P", "1a", 0.2556, 0.9506, 0.5482], ["P", "1a", 0.4434, 0.753, 0.0707], ["P", "1a", 0.5487, 0.2572, 0.9524], ["P", "1a", 0.7553, 0.0719, 0.4423], ["P", "1a", 0.9503, 0.5459, 0.254], ["O", "1a", 0.0689, 0.2448, 0.9032], ["O", "1a", 0.0818, 0.5739, 0.8296], ["O", "1a", 0.0956, 0.9386, 0.7464], ["O", "1a", 0.1064, 0.5014, 0.3303], ["O", "1a", 0.1946, 0.9825, 0.387], ["O", "1a", 0.2397, 0.9006, 0.0669], ["O", "1a", 0.2703, 0.4181, 0.5956], ["O", "1a", 0.3245, 0.1092, 0.509], ["O", "1a", 0.3912, 0.1909, 0.9798], ["O", "1a", 0.4122, 0.7539, 0.5732], ["O", "1a", 0.414, 0.5933, 0.2654], ["O", "1a", 0.5044, 0.3246, 0.1101], ["O", "1a", 0.5243, 0.6876, 0.9021], ["O", "1a", 0.5682, 0.8332, 0.082], ["O", "1a", 0.5756, 0.4124, 0.7538], ["O", "1a", 0.5951, 0.2654, 0.4163], ["O", "1a", 0.6876, 0.9018, 0.5183], ["O", "1a", 0.7509, 0.0976, 0.9414], ["O", "1a", 0.7508, 0.572, 0.4081], ["O", "1a", 0.8349, 0.0759, 0.5714], ["O", "1a", 0.9045, 0.0703, 0.2433], ["O", "1a", 0.9051, 0.5222, 0.6838], ["O", "1a", 0.9434, 0.7465, 0.0952], ["O", "1a", 0.981, 0.3901, 0.1898]], "relaxed_in": "r²SCAN+U (U = 1 eV on V)", "starting_structure": "a calculated one from the Materials Project"}, "values": {"band_gap_eV": 1.48, "gap_type": "direct", "valence_top_at": "zone-boundary point k = (0, 0.5, 0)", "conduction_bottom_at": "zone-boundary point k = (0, 0.5, 0)", "least_direct_gap_eV": 1.48, "band_gap_with_spin_orbit_eV": 1.48, "sizes_of_the_largest_moments_within_atomic_spheres_μB": {"V": 1.64}}, "ground_state": {"method": "r²SCAN+U", "program": "dft", "energy_above_hull_meV_per_atom": 92, "band_gap_eV": 0.3, "band_gap_with_spin_orbit_eV": 0.3, "magnetic_order": "ferrimagnetic", "kind_of_order_is_decided_in_this_method": false}, "notes_on_the_results": {"notes": ["Both edges belong to the majority spin.", "The valence bands are as high at the zone-boundary point k = (0.5, 0, 0), to within 0.01 eV.", "The conduction bands are as low at the zone-boundary point k = (0, 0.5, 0.5), to within 0.01 eV.", "Spin–orbit coupling doesn't change the gap in r²SCAN+U on this structure, and so is taken not to change HSE06's.", "The coupling changes the ground state's gap by at most a third, and on average narrows its direct gaps by under a third of the least one, so the bands are taken not to be inverted by it.", "The remaining notes are on the crystal's structure and ground state.", "The crystal's relaxation began in space group R3 with 36 atoms in the primitive cell, and didn't keep that symmetry.", "The magnetic order is undecided, since the lowest states are too close to rank with confidence."]}, "run_times": {"this_property": ["HSE06 single point with band energies, 2 runs (36 atoms, 3×3×3 k-mesh, spin-polarised): 3.6 min (bands at 8 k-points) and 5.4 min (bands at 14 k-points) on 32 vCPUs (Intel Xeon)."]}}